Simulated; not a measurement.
{"formula": "V5O6(BO3)", "space_group": "Cmc2_1", "property": "effective masses", "method": {"name": "r²SCAN+U without spin–orbit coupling or phonons, as the bare bands' conductivity masses, averaged over each edge's carriers at 300 K", "program": "The DFT code and BoltzTraP2 26.3.1"}, "notes": ["A carrier's mass is the harmonic mean over directions.", "The distance to the next band is the least at one k-point, among the states within 0.1 eV of the edge.", "The masses are averaged over magnetic domains.", "The moments are held in their order, which a real crystal may have lost at 300 K. Another order, even of nearly the same energy, can halve or double a heavy mass.", "Values are capped at 50 mₑ. A heavier mass is only rough, and the interpolation's noise can make it far too light.", "These masses can depend strongly on the U, and with the same U two codes differed by a quarter in one of our tests. Real carriers in such a crystal may hop as small polarons, which are left out.", "The remaining notes are on the crystal's structure and ground state.", "In our tests on oxides, the gap in r²SCAN with a U missed measured ones by 0.5 eV on average, and was about as often too wide as too narrow.", "r²SCAN+U can choose the wrong magnetic order, or give one to a crystal that really has none."], "caution": "Some of these results are doubtful; see the notes after them.", "structure": {"cell": {"a": 6.021, "b": 15.772, "c": 8.188}, "sites": [["V", "4a", 0, 0.0563, 0], ["V", "4a", 0, 0.1979, 0.3678], ["V", "4a", 0, 0.2431, 0.0237], ["V", "8b", 0.2471, 0.3868, 0.2007], ["B", "4a", 0, 0.4878, 0.4674], ["O", "4a", 0, 0.0476, 0.6203], ["O", "4a", 0, 0.1424, 0.158], ["O", "4a", 0, 0.1658, 0.8382], ["O", "4a", 0, 0.3068, 0.261], ["O", "4a", 0, 0.4552, 0.0895], ["O", "8b", 0.1988, 0.4561, 0.4053], ["O", "8b", 0.2403, 0.1909, 0.5057]], "relaxed_in": "r²SCAN+U (U = 1 eV on V)", "starting_structure": "a calculated one from the Materials Project"}, "values": {"electron_mass_mₑ": 30, "electron_masses_by_direction_mₑ": {"along c": 16, "along a": 28, "along b": "over 50"}, "electron_density_of_states_mass_mₑ": 12, "effective_density_of_conduction_states_at_300_K_per_cm3": 1.1e+21, "distance_to_the_next_conduction_band_of_its_spin_eV": 0.0, "hole_mass_mₑ": 13, "hole_masses_by_direction_mₑ": {"along b": 10, "along a": 15, "along c": 15}, "hole_density_of_states_mass_mₑ": 7.7, "effective_density_of_valence_states_at_300_K_per_cm3": 5.4e+20, "distance_to_the_next_valence_band_of_its_spin_eV": 0.0}, "ground_state": {"method": "r²SCAN+U", "program": "dft", "energy_above_hull_meV_per_atom": 83, "magnetic_order": "antiferromagnetic"}, "notes_on_the_results": {"notes": ["Electrons: 16.3 mₑ along c, 28.5 along a and 230 along b, with a harmonic mean of 29.7. Their density-of-states mass, with all bands and valleys, is 12.1 mₑ. At the edge's own wavevector, the next band of its spin lies 0.08 eV higher. Among the states within 0.1 eV of the edge, that vertical distance falls to zero.", "The gap of these bands, 1.12 eV, is well under HSE06's, 2.62, but HSE06 can overstate the gaps of such compounds, so either may be the nearer.", "The magnetic cell is twice as large as the crystal's primitive cell. That folds the bands, so the next band can be the same one, brought from another wavevector.", "The remaining notes are on the crystal's structure and ground state.", "In its magnetic order, a distortion shifts atoms by up to 0.01 Å, which is averaged out in the structure that is given."], "on_the_method": {"known_error": "We have no test on magnets or on bands as narrow as its electrons' and holes', whose masses depend strongly on the functional and the U, and whose real carriers often hop as small polarons."}}, "run_times": {"this_property": ["r²SCAN+U single point with band energies, 5 runs (60 atoms, 72 k-points, spin-polarised): from 2.0 min (bands at 1 k-point) to 10 min (bands at 320 k-points) on 16 vCPUs, summing to 28 min.", "BoltzTraP2, band interpolation and Boltzmann transport (60 atoms, 34 bands, 129 irreducible k-points): 6 s on 4 vCPUs (Intel Xeon).", "Together these used 7.6 vCPU-hours."]}}